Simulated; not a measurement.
{"formula": "Pb2CdUO6", "space_group": "P2_1/c", "property": "electronic permittivity and Born charges", "method": {"name": "HSE06 perturbation theory, with the ions held, on the structure from r²SCAN", "program": "dft", "known_error": "In our tests of HSE06 on 19 crystals without moments, the electronic permittivity was typically 2% from the measured one, and at worst 35% too low, but no tested crystal had Pa or a heavier actinide."}, "notes": ["The indices and the reflectance, at normal incidence, hold well below the gap and above the vibrations, and the polarisability is by Clausius and Mossotti's relation. A single permittivity is a mean over directions, and the single index and the reflectance follow from the mean electronic permittivity. The principal indices are listed lowest first, and the birefringence is their spread.", "Tensors have x along a and y in the plane of a and b, and a Born tensor is that of the atom at its site's listed position, with a row for each direction of the field. An element's sites are numbered in the structure's order.", "The structure's stability wasn't tested in HSE06.", "The values leave out spin–orbit coupling.", "The remaining notes are on the crystal's structure and ground state.", "Where empty 5f levels set the gap, that in r²SCAN can be far narrower than a hybrid functional's, and we haven't tested it against measurement.", "With spin–orbit coupling a gap in r²SCAN is usually too narrow, so it needn't be nearer the real one than the gap without."], "caution": "Some of these results are doubtful; see the notes after them.", "structure": {"cell": {"a": 5.884, "b": 6.1, "c": 10.408, "beta": 124.46}, "sites": [["Pb", "4e", 0.2453, 0.0462, 0.7341], ["Cd", "2a", 0, 0, 0], ["U", "2d", 0.5, 0, 0.5], ["O", "4e", 0.1672, 0.1742, 0.4751], ["O", "4e", 0.2774, 0.7255, 0.4518], ["O", "4e", 0.3497, 0.0415, 0.2577]], "relaxed_in": "r²SCAN", "starting_structure": "a calculated one from the Materials Project"}, "values": {"electronic_permittivity": 5.16, "refractive_index": 2.27, "principal_refractive_indices": [2.244, 2.245, 2.326], "birefringence": 0.082, "reflectance_below_the_gap": 0.151, "electronic_polarisability_Å3_per_formula_unit": 21.4, "electronic_permittivity_tensor": [[5.41, 0, -0.01], [0, 5.04, 0], [-0.01, 0, 5.04]], "born_charges_e": [{"site": "Pb", "mean": 3.36, "tensor": [[3.62, 0.4, 0.15], [0.25, 3.14, 0.05], [-0.06, 0.22, 3.33]]}, {"site": "Cd", "mean": 2.96, "tensor": [[2.77, 0.25, -0.06], [-0.16, 3.19, 0.23], [0.31, 0.15, 2.91]]}, {"site": "U", "mean": 5.76, "tensor": [[6.47, 0.43, -0.3], [0.89, 5.59, -0.36], [-0.01, 0.05, 5.23]]}, {"site": "O1", "mean": -2.62, "tensor": [[-3.5, 0.8, -0.29], [0.52, -2.09, -0.03], [-0.04, -0.01, -2.27]]}, {"site": "O2", "mean": -2.48, "tensor": [[-2.3, -0.94, -0.37], [-0.94, -3.33, -0.52], [-0.35, -0.62, -1.82]]}, {"site": "O3", "mean": -2.62, "tensor": [[-2.44, 0.32, 0.69], [0.5, -2.1, 0.48], [0.3, 0.55, -3.31]]}]}, "ground_state": {"method": "r²SCAN", "program": "dft", "energy_above_hull_meV_per_atom": 20, "magnetic_order": "none"}, "notes_on_the_results": {"notes": ["The field's k-mesh was a little too coarse. So HSE06's response is corrected by two thirds of the change that r²SCAN shows from that mesh to a converged one, since HSE06's electronic permittivity changed by about that share in our tests. Uncorrected, the mean electronic permittivity is 5.14."]}, "run_times": {"this_property": ["HSE06 single point (20 atoms, 18 k-points): 95 s on 16 vCPUs (Intel Xeon).", "HSE06 DFPT permittivity and Born charges with their ground state (20 atoms, 18 k-points): 22 min on 16 vCPUs (Intel Xeon).", "r²SCAN DFPT permittivity and Born charges with their ground state, 2 runs (20 atoms): 1.9 min (18 k-points) and 6.2 min (60 k-points, 144-point k-mesh for the field's response in a reduced basis) on 16 vCPUs (Intel Xeon).", "Together these used 8.5 vCPU-hours."]}}